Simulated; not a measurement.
{"formula": "Ca2Os2O7", "space_group": "C2", "property": "altermagnetism and spin splitting", "method": {"name": "r²SCAN", "program": "dft", "known_error": "Its classing of a given order agreed with a second analysis for all 137 antiferromagnets in our tests, so it is as sure as the calculated order and structure."}, "notes": ["The values leave out spin–orbit coupling.", "The remaining notes are on the crystal's structure and ground state.", "The crystal's structure is within 0.1 Å of space group Imm2.", "With spin–orbit coupling a gap in r²SCAN is usually too narrow, so it needn't be nearer the real one than the gap without.", "The magnetic orders were compared without spin–orbit coupling, which is strong on Os, and can change which is lowest.", "r²SCAN can choose the wrong magnetic order, or give one to a crystal that really has none."], "caution": "The crystal's structure or ground state is in some doubt; see the notes after the results.", "structure": {"cell": {"a": 12.431, "b": 7.416, "c": 7.187, "beta": 125.29}, "sites": [["Ca", "4c", 0.0008, 0, 0.2507], ["Ca", "4c", 0.2438, 0.7579, 0.7431], ["Os", "4c", 0.0001, 0.5138, 0.7504], ["Os", "4c", 0.2492, 0.7648, 0.2489], ["O", "2a", 0, 0.439, 0], ["O", "2b", 0, 0.6161, 0.5], ["O", "4c", 0.131, 0.7012, 0.9265], ["O", "4c", 0.1311, 0.7059, 0.3407], ["O", "4c", 0.1316, 0.3343, 0.8296], ["O", "4c", 0.1344, 0.3369, 0.4338], ["O", "4c", 0.1516, 0.9955, 0.1505], ["O", "4c", 0.1575, 0.034, 0.6563]], "relaxed_in": "r²SCAN", "starting_structure": "a measured one from the Crystallography Open Database"}, "values": {"is_altermagnet": false, "largest_spin_moment_within_a_sphere_μB": 1.22, "best_other_order_less_best_altermagnet_meV_per_magnetic_atom": -18}, "ground_state": {"method": "r²SCAN", "program": "dft", "energy_above_hull_meV_per_atom": 0, "magnetic_order": "antiferromagnetic"}, "notes_on_the_results": {"notes": ["In the calculated order, spins are opposed in half of the Os1–Os1 pairs at 3.59 Å and in 3/4 of the Os1–Os2 pairs at 3.62 Å. An element's sites are numbered as they come in the structure. The real crystal's pattern can be another.", "It isn't an altermagnet, since a translation takes one spin's atoms to the other's, which makes the two spins' bands the same at every k-point. Of the orders that were searched, the best altermagnet lies 18 meV per Os higher. That compares the best order of each sort on the structure and k-points of the search's rougher runs, and so leaves out what each gains by relaxing.", "The remaining notes are on the crystal's structure and ground state.", "The crystal's relaxation began in space group Imma with 22 atoms in the primitive cell, and didn't keep that symmetry.", "Against the structure on which the magnetic orders were first compared, the lowest one's relaxation shifts atoms by up to 0.14 Å.", "Without a U, the gap in r²SCAN of a compound with moments on an open d shell can be several times too narrow."]}}